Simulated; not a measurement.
{"formula": "Li2AgBiBr6", "space_group": "C2", "property": "orbital make-up of the electronic states", "method": {"name": "r²SCAN+rVV10, with Löwdin's projections of the states", "program": "our DFT code", "known_error": "In our tests on 61 crystals, our DFT code and VASP agreed within 0.05 eV on a centre and 1 point on a share nine times in ten, but another choice of orbitals often changes a share by 10 to 60% of itself, and typically moves a centre by 0.1 eV, or by 0.3 for an early metal's d and 0.7 for a metal's p."}, "notes": ["Our DFT code projects the states on free atoms' orbitals, made orthogonal by Löwdin's method, and our own script averages over energy, so counts and shares are approximate.", "A shell's centre is the mean energy of the middle 80% of its filled states, over all its element's atoms, and its marks are the means around their 10% and 90% points. Its count includes its share of the bonds, so a formally empty shell has one too.", "Energies are from the valence-band top, and states are counted down to −12 eV, or −17 for Bi 6s, Bi 6p and Br 4p. A shell may have gaps between its marks, so its centre is a mean and needn't be a level. Weight in a distant band can pull a mark far out, and the centre too.", "The shares of the highest filled and the lowest empty state are means over any states that are degenerate with them. Those within 0.3 eV can differ, since a flatter band nearby can outweigh that state.", "The rest of the states lies in shells that aren't named, such as most elements' outer s, or in no orbital, as between the atoms. Most metals' empty p shells aren't projected on, so their neighbours' counts and shares take in part of that weight.", "These states are calculated without spin–orbit coupling, which would split Bi 6p and Br 4p.", "The remaining notes are on the crystal's structure and ground state.", "r²SCAN+rVV10 puts Cu's and Ag's filled d levels too high, so such a compound's gap is typically 1 to 2 eV too narrow, and can close.", "With spin–orbit coupling a gap in r²SCAN+rVV10 is usually too narrow, so it needn't be nearer the real one than the gap without."], "values": {"filled_shells": {"Ag 4d": {"electrons_per_atom": 9.9, "centre_eV": -2.05, "lower_mark_eV": -3.3, "upper_mark_eV": -0.5}, "Bi 6s": {"electrons_per_atom": 2.0, "centre_eV": -9.73, "lower_mark_eV": -12.8, "upper_mark_eV": -3.1}, "Bi 6p": {"electrons_per_atom": 2.0, "centre_eV": null, "lower_mark_eV": null, "upper_mark_eV": -2.1}, "Br 4p": {"electrons_per_atom": 5.5, "centre_eV": -2.09, "lower_mark_eV": -3.8, "upper_mark_eV": -0.8}}, "shares_within_0.3_eV_of_the_valence_band_top_percent": {"Br 4p": 63, "Ag 4d": 31, "Bi 6s": 3, "Bi 6p": 1, "the rest": 2}, "shares_within_0.3_eV_of_the_conduction_band_bottom_percent": {"Bi 6p": 53, "Br 4p": 24, "the rest": 22}, "shares_of_the_highest_filled_state_percent": {"Br 4p": 67, "Ag 4d": 26, "Bi 6s": 6, "Bi 6p": 1, "the rest": 1}, "shares_of_the_lowest_empty_state_percent": {"Bi 6p": 55, "Br 4p": 24, "the rest": 21}}, "structure": {"cell": {"a": 6.888, "b": 12.019, "c": 6.92, "beta": 109.33}, "sites": [["Li", "2a", 0, 0, 0], ["Li", "2a", 0, 0.3399, 0], ["Ag", "2b", 0, 0.5075, 0.5], ["Bi", "2a", 0, 0.6687, 0], ["Br", "4c", 0.2327, 0.1661, 0.2413], ["Br", "4c", 0.2505, 0.4957, 0.2449], ["Br", "4c", 0.2462, 0.3416, 0.7618]], "relaxed_in": "r²SCAN+rVV10", "starting_structure": "a calculated one, made by putting other elements into a structure from the Materials Project or the Crystallography Open Database and relaxing it with the learned potential PET-OMat"}, "ground_state": {"method": "r²SCAN+rVV10", "program": "our DFT code", "energy_above_hull_meV_per_atom": 6, "magnetic_order": "none"}, "notes_on_the_results": {"notes": ["Part of Bi 6p lies far down, among the s bands, which pull its lower mark down to −12.6 eV, and can pull its centre too, which comes out at −4.36 eV, so neither is given as a value."]}, "run_times": {"this_property": ["Our DFT code, r²SCAN+rVV10 single point with density of states (10 atoms, 100 k-points, 900-point k-mesh for the density of states): 29 s on 16 vCPUs (AMD EPYC)."]}}